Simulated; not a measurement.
{"formula": "YPdCuGa2", "space_group": "I-4m2", "property": "plasma frequency and Fermi velocity", "method": {"name": "r²SCAN", "program": "The DFT code and BoltzTraP2 26.3.1", "known_error": "In our tests on 28 metals, its plasma frequencies missed the measured ones by 13% in the median and were mostly too high, most of all in the magnets Fe and FeSn, at 1.7 and 2.6 times the measured."}, "notes": ["BoltzTraP2 interpolated the bands from 210 irreducible k-points. The sums over the Fermi surface are at 300 K, without spin–orbit coupling. The plasma frequency is Drude's, unscreened. All electrons are taken to have one mean free path λ, which isn't calculated. Correlations that make electrons heavier are left out."], "values": {"plasma_frequency_eV": 5.81, "rms_fermi_velocity_1e5_m_per_s": 6.3, "resistivity_times_mean_free_path_1e-16_ohm_m2": 9.95, "lowest_plasma_frequency_eV": 5.75, "highest_plasma_frequency_eV": 5.83, "resistivity_times_mean_free_path_along_best_axis_1e-16_ohm_m2": 9.43, "resistivity_times_mean_free_path_along_worst_axis_1e-16_ohm_m2": 11.2}, "structure": {"cell": {"a": 4.155, "c": 10.234}, "sites": [["Y", "2a", 0, 0, 0], ["Pd", "2c", 0, 0.5, 0.25], ["Cu", "2d", 0, 0.5, 0.75], ["Ga", "4e", 0, 0, 0.3789]], "relaxed_in": "r²SCAN", "starting_structure": "a calculated one from the Alexandria database"}, "ground_state": {"method": "r²SCAN", "program": "dft", "energy_above_hull_meV_per_atom": 52, "magnetic_order": "none"}, "notes_on_the_results": {"notes": ["The plasma frequency is 5.83 eV in the ab plane and 5.75 along c, with a root mean square of 5.81. On their own k-mesh, these sums have 0.57 states per eV and atom at the Fermi level.", "The resistivity times λ is 9.43 × 10⁻¹⁶ Ω m² in the ab plane and 11.2 along c, with a harmonic mean of 9.95."]}, "run_times": {"this_property": ["r²SCAN single point with band energies, 3 runs (5 atoms, 512 k-points): from 20 s (bands at 210 k-points) to 27 s (bands at 320 k-points) on 4 vCPUs, summing to 69 s.", "BoltzTraP2, band interpolation and Boltzmann transport, 2 runs (5 atoms, 5 bands): 8 s (89 irreducible k-points) and 9 s (210 irreducible k-points) on 4 vCPUs (AMD EPYC).", "Together these used 5.7 vCPU-minutes."]}}